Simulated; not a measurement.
{"material": "Sr on AlGaAs₂(001)", "family": "semiconductors under one contact", "design": {"semiconductor": "AlGaAs2", "face": "(001)", "contact": "Sr"}, "name": "Sr on AlGaAs₂(001)", "semiconductor": "AlGaAs2", "semiconductor_face": "(001)", "contact": "Sr", "contact_structure": "fcc", "contact_space_group": "Fm-3m", "spin": "none, so any magnetic order is left out", "terminating_element": null, "segregated_element": null, "method": "Periodic cells of alternating semiconductor and contact, each with two interfaces and its own orientation of the contact, which takes the strain. The learned potential PET-MAD chose each cell's endings and arrangement. Our DFT code then relaxed all but the semiconductor's middle in r²SCAN (with that build's own PAW datasets, at 480 eV). That build's own runs of the bulk crystals set its energies and levels against tables of the crystals' lattices, energies of formation and HSE06 band edges. Those tables and the comparison with measurements were made beforehand, with older builds of our DFT code. A barrier joins r²SCAN's Fermi level to the bulk's HSE06 band edges through the electrostatic potential in that middle, with spin–orbit coupling in the valence edge. It and the interface energy are means of the cell's two interfaces. The interface energy is against the bulk semiconductor and the strained contact, whose strain energy is the learned potential's, at the chemical potentials given, which are in the middle of any range that is left free, and against the pure element for any added atoms. That with no reservoir has each cell at the potentials that favour it least, of those that the two crystals allow with the difference between the two mixed elements held as given. A relaxation has settled once its forces are under 0.12 eV/Å and the next step promises under 0.03 eV, or once they are under 0.35 eV/Å and two steps have gained under 0.03 eV.", "check_against_measurements": {"summary": "The calculated electron barriers were compared with 84 published values, for cleanly laid metals and a few silicides on 16 semiconductors, and their difference between two semiconductors under one contact was 0.42 eV off (root mean square), or 0.38 eV without two partly finished cases. Diamond, SiC, GaN and ZnO were then set aside, as their barriers had been 0.6 to 1.2 eV off in separate checks of changing the contact, and on the other eleven it was 0.30 eV off, against 0.58 eV for predicting none, with barriers that were 0.16 eV too low on average, and nearly 0.4 eV on ZnS, ZnTe and CdTe. The difference between two contacts on one III–V crystal was worse than predicting none, and so was that between two nitrides or other such compounds on Si or Ge. On Ge, counting a later comparison, six of the seven contacts that were calculated under 0.35 eV measure 0.49 to 0.60. The ordered alloys, InAs, GaSb, AlSb, AlP, BP, BAs, BeTe, CdSe, the polar faces of CdS, compound contacts on any of these but Si and Ge, hole barriers, interface energies and the effect of changing the face are unchecked.", "properties": {"electron barrier": {"bar": "missed, with an error in a change of 0.42 eV, against a bar of 0.40 and 1.50 for predicting no change, once two partly finished cases are counted", "least_change_taken_as_resolved": "0.45 eV"}}, "failed": {"a barrier's change between two contacts on one III–V crystal": "an error in a change of 0.22 eV, against a bar of 0.40 and 0.17 for predicting no change", "a barrier's change between two nitrides or other such compounds on Si or Ge": "an error in a change of 0.36 eV, against a bar of 0.40 and 0.26 for predicting no change"}}, "notes": ["arsenic's chemical potential is against its layers as r²SCAN relaxed them, which lie much further apart than in grey arsenic", "every interface is clean and at 0 K; the search lets the outer 3 to 4 Å of each crystal mix, which for a reactive metal can take up most or all of the contact, as that may be only 11 Å thick", "the search is short and can miss the lowest arrangement, and the barriers have no image lowering or band bending", "the k-mesh is shifted to leave out the zone's centre, so states at a band's very edge aren't sampled; a negative barrier means that the Fermi level lies in the band, and its size is rough", "VASP supplied the band edges' small steps from the k-mesh to the true extrema, and the spin–orbit shift", "the two mixed elements' chemical potentials differ as the energies of formation of AlAs and GaAs do, or as nearly as the contact allows", "AlGaAs₂ is an ordered crystal, which stands for the alloy with equal parts", "a parent compound's calculated gap is 0.2 to 0.4 eV too narrow, so this crystal's is probably narrower than the real alloy's"], "caution": "Some of these results are doubtful; see the notes after them.", "electron_barrier_eV": 0.64, "hole_barrier_eV": 1.09, "hse06_band_gap_eV": 1.74, "interface_energy_J_per_m2": -2.08, "interface_energy_with_no_reservoir_J_per_m2": -1.76, "values_are": "means over the cells", "cells_without_a_result": 0, "barrier_standard_error_eV": 0.09, "barrier_standard_error_is": "from these cells' scatter", "chemical_potentials_against_the_elements_eV": {"Al": -0.79, "Ga": -0.45, "As": -0.45, "Sr": 0.0}, "cells": [{"contact_face": "(100)", "contact_strains_percent": [-6.9, -6.9], "area_angstrom2": 80.6, "formula": "Al20As47Ga21Sr25", "electron_barrier_eV": 0.88, "hole_barrier_eV": 0.86, "interface_energy_J_per_m2": -2.22, "rough_electron_barriers_at_the_semiconductors_upper_and_lower_faces_from_the_field_in_its_middle_eV": [0.79, 0.98], "k_mesh": [4, 4, 1], "largest_force_eV_per_angstrom": 0.054, "relaxation_settled": true, "thickest_mixed_layer_angstrom": 5.5, "contact_atoms": 25, "contact_atoms_over_3.6_angstrom_from_the_semiconductors": 3, "structure_from_the_learned_potential": {"lattice_angstrom": [[4.015, 8.029, 0.0], [-8.029, 4.015, 0.0], [3.739, 1.039, 38.659]], "species": ["As", "As", "Sr", "Sr", "Sr", "Sr", "Sr", "As", "As", "As", "As", "As", "Al", "Al", "Al", "Al", "Al", "As", "As", "As", "As", "As", "Ga", "Ga", "Ga", "Ga", "Ga", "As", "As", "As", "As", "As", "Al", "Al", "Al", "Al", "Al", "As", "As", "As", "As", "As", "Ga", "Ga", "Ga", "Ga", "Ga", "As", "As", "As", "As", "As", "Al", "Al", "Al", "Al", "Al", "As", "As", "As", "As", "As", "Ga", "Ga", "Ga", "Ga", "Ga", "As", "As", "As", "As", "As", "Al", "Al", "Al", "Al", "Al", "As", "As", "As", "As", "As", "Ga", "Ga", "Ga", "Ga", "Ga", "Sr", "Sr", "Sr", "Sr", "As", "Sr", "Ga", "As", "As", "As", "Sr", "Sr", "Sr", "Sr", "Sr", "As", "Sr", "Sr", "Sr", "Sr", "Sr", "Sr", "Sr", "Sr", "Sr", "Sr"], "cartesian_positions_angstrom": [[-5.989, 5.054, -15.343], [-2.411, 7.689, -15.13], [-4.04, 6.072, -12.698], [-0.056, 10.009, -12.783], [-3.922, 10.007, -12.689], [-0.11, 6.093, -12.774], [0.093, 1.962, -12.744], [2.004, 8.03, -11.541], [-2.016, 4.009, -11.552], [1.983, 4.052, -11.525], [-6.001, 3.988, -11.378], [-2.001, 8.055, -11.312], [-2.016, 2.009, -9.986], [1.996, 6.042, -9.967], [-6.02, 6.023, -9.921], [-2.008, 6.011, -9.911], [-1.992, 10.052, -9.838], [-0.017, 2.02, -8.544], [0.01, 6.012, -8.523], [-4.045, 10.049, -8.511], [-3.975, 2.013, -8.497], [-4.018, 6.021, -8.508], [0.005, 4.013, -7.096], [0.01, 8.026, -7.093], [-0.012, 0.012, -7.1], [-4.019, 8.039, -7.093], [-4.008, 4.017, -7.078], [-6.028, 4.016, -5.675], [2.007, 4.011, -5.668], [2.009, 8.03, -5.665], [-1.998, 4.018, -5.666], [-2.006, 8.031, -5.676], [-2.007, 10.037, -4.256], [-6.022, 6.022, -4.256], [2.007, 6.022, -4.256], [-2.007, 2.007, -4.256], [-2.007, 6.022, -4.256], [0.0, 10.037, -2.844], [-4.015, 6.022, -2.844], [-4.015, 10.037, -2.844], [0.0, 2.007, -2.844], [0.0, 6.022, -2.844], [-4.015, 4.015, -1.422], [-4.015, 8.029, -1.422], [0.0, 0.0, -1.422], [-0.0, 4.015, -1.422], [-0.0, 8.029, -1.422], [-6.022, 4.015, -0.0], [2.007, 4.015, -0.0], [2.007, 8.029, -0.0], [-2.007, 4.015, -0.0], [-2.007, 8.029, -0.0], [-2.007, 10.037, 1.411], [-6.022, 6.022, 1.411], [2.007, 6.022, 1.411], [-2.007, 2.007, 1.411], [-2.007, 6.022, 1.411], [0.0, 10.037, 2.822], [-4.015, 6.022, 2.822], [-4.015, 10.037, 2.822], [0.0, 2.007, 2.822], [0.0, 6.022, 2.822], [-4.015, 4.015, 4.245], [-4.015, 8.029, 4.245], [0.0, 0.0, 4.245], [-0.0, 4.015, 4.245], [-0.0, 8.029, 4.245], [-6.023, 4.036, 5.671], [1.998, 4.014, 5.69], [2.003, 8.0, 5.678], [-2.006, 3.979, 5.692], [-1.997, 8.046, 5.666], [-6.022, 6.027, 7.095], [-1.995, 6.029, 7.047], [-2.041, 1.948, 7.104], [2.027, 6.01, 7.107], [-1.98, 10.065, 7.066], [-0.019, 1.935, 8.572], [-3.987, 6.077, 8.483], [-3.967, 10.044, 8.488], [-0.01, 6.03, 8.557], [-4.042, 2.0, 8.567], [-0.937, 4.022, 9.654], [-3.561, 8.061, 10.006], [4.079, 7.918, 10.066], [-0.661, 7.999, 9.97], [-3.462, 4.104, 9.877], [-5.931, 6.128, 11.084], [-1.944, 10.258, 11.798], [1.909, 5.91, 11.393], [-2.17, 1.583, 11.382], [-0.653, 4.126, 12.334], [-1.952, 6.901, 12.574], [-3.615, 4.262, 12.431], [-4.007, 8.982, 14.057], [0.404, 2.391, 13.838], [0.716, 8.056, 13.919], [-8.422, 3.767, 15.103], [-2.537, 2.884, 14.954], [-4.76, 6.174, 15.083], [0.811, 5.247, 15.091], [-1.607, 8.496, 15.908], [-1.996, 5.438, 16.586], [-0.035, 3.143, 18.374], [-2.06, 6.216, 19.454], [-4.492, 9.314, 18.782], [1.048, 8.451, 18.947], [-5.134, 3.898, 18.587], [0.76, 5.848, 22.385], [-1.689, 9.013, 22.499], [-8.182, 4.242, 21.82], [-2.503, 3.344, 22.047], [-4.994, 6.53, 21.976]]}, "structure_relaxed_in_r2scan": {"lattice_angstrom": [[4.015, 8.029, 0.0], [-8.029, 4.015, 0.0], [3.603, 1.096, 38.689]], "species": ["As", "As", "Sr", "Sr", "Sr", "Sr", "Sr", "As", "As", "As", "As", "As", "Al", "Al", "Al", "Al", "Al", "As", "As", "As", "As", "As", "Ga", "Ga", "Ga", "Ga", "Ga", "As", "As", "As", "As", "As", "Al", "Al", "Al", "Al", "Al", "As", "As", "As", "As", "As", "Ga", "Ga", "Ga", "Ga", "Ga", "As", "As", "As", "As", "As", "Al", "Al", "Al", "Al", "Al", "As", "As", "As", "As", "As", "Ga", "Ga", "Ga", "Ga", "Ga", "As", "As", "As", "As", "As", "Al", "Al", "Al", "Al", "Al", "As", "As", "As", "As", "As", "Ga", "Ga", "Ga", "Ga", "Ga", "Sr", "Sr", "Sr", "Sr", "As", "Sr", "Ga", "As", "As", "As", "Sr", "Sr", "Sr", "Sr", "Sr", "As", "Sr", "Sr", "Sr", "Sr", "Sr", "Sr", "Sr", "Sr", "Sr", "Sr"], "cartesian_positions_angstrom": [[-5.861, 5.024, -15.317], [-2.289, 7.659, -15.064], [-4.044, 6.056, -12.711], [-0.07, 10.02, -12.757], [-3.974, 10.004, -12.729], [-0.107, 6.101, -12.752], [0.09, 1.964, -12.753], [2.0, 8.042, -11.496], [-2.016, 4.01, -11.501], [1.978, 4.04, -11.474], [-6.028, 3.982, -11.369], [-2.024, 8.058, -11.311], [-2.02, 2.019, -9.968], [1.991, 6.039, -9.959], [-6.033, 6.014, -9.915], [-2.015, 6.018, -9.906], [-2.014, 10.048, -9.846], [-0.021, 2.018, -8.528], [0.003, 6.017, -8.517], [-4.053, 10.046, -8.502], [-3.994, 2.014, -8.497], [-4.025, 6.018, -8.507], [0.001, 4.017, -7.096], [0.002, 8.029, -7.096], [-0.017, 0.01, -7.097], [-4.025, 8.033, -7.094], [-4.014, 4.016, -7.082], [-6.032, 4.015, -5.672], [2.003, 4.01, -5.665], [2.002, 8.031, -5.662], [-2.003, 4.019, -5.666], [-2.011, 8.031, -5.675], [-2.007, 10.037, -4.256], [-6.022, 6.022, -4.256], [2.007, 6.022, -4.256], [-2.007, 2.007, -4.256], [-2.007, 6.022, -4.256], [0.0, 10.037, -2.844], [-4.015, 6.022, -2.844], [-4.015, 10.037, -2.844], [0.0, 2.007, -2.844], [0.0, 6.022, -2.844], [-4.015, 4.015, -1.422], [-4.015, 8.029, -1.422], [0.0, 0.0, -1.422], [0.0, 4.015, -1.422], [0.0, 8.029, -1.422], [-6.022, 4.015, 0.0], [2.007, 4.015, 0.0], [2.007, 8.029, 0.0], [-2.007, 4.015, 0.0], [-2.007, 8.029, 0.0], [-2.007, 10.037, 1.411], [-6.022, 6.022, 1.411], [2.007, 6.022, 1.411], [-2.007, 2.007, 1.411], [-2.007, 6.022, 1.411], [0.0, 10.037, 2.822], [-4.015, 6.022, 2.822], [-4.015, 10.037, 2.822], [0.0, 2.007, 2.822], [0.0, 6.022, 2.822], [-4.015, 4.015, 4.245], [-4.015, 8.029, 4.245], [0.0, 0.0, 4.245], [0.0, 4.015, 4.245], [0.0, 8.029, 4.245], [-6.031, 4.036, 5.663], [1.998, 4.009, 5.673], [2.002, 7.997, 5.672], [-2.008, 3.977, 5.675], [-2.001, 8.045, 5.66], [-6.04, 6.031, 7.093], [-2.009, 6.021, 7.034], [-2.045, 1.95, 7.097], [2.007, 5.998, 7.097], [-2.012, 10.066, 7.068], [-0.032, 1.96, 8.575], [-3.999, 6.074, 8.462], [-4.003, 10.014, 8.488], [-0.028, 6.034, 8.527], [-4.056, 1.997, 8.521], [-0.963, 4.056, 9.676], [-3.5, 8.043, 9.98], [4.118, 7.919, 10.035], [-0.584, 8.004, 9.94], [-3.535, 4.092, 9.874], [-5.928, 6.188, 11.092], [-1.906, 10.246, 11.823], [1.964, 5.927, 11.426], [-2.154, 1.57, 11.413], [-0.601, 4.111, 12.331], [-1.91, 6.906, 12.553], [-3.607, 4.291, 12.428], [-4.014, 8.943, 13.97], [0.43, 2.368, 13.855], [0.738, 8.033, 13.921], [-8.37, 3.721, 15.085], [-2.512, 2.841, 14.939], [-4.722, 6.136, 15.066], [0.831, 5.218, 15.066], [-1.614, 8.503, 15.898], [-1.983, 5.397, 16.597], [-0.009, 3.225, 18.401], [-2.028, 6.253, 19.448], [-4.45, 9.349, 18.861], [1.105, 8.494, 18.907], [-5.074, 3.947, 18.561], [0.755, 5.885, 22.435], [-1.65, 9.02, 22.442], [-8.17, 4.281, 21.946], [-2.479, 3.351, 22.108], [-4.961, 6.531, 21.997]]}}, {"contact_face": "(100)", "contact_strains_percent": [-6.9, -6.9], "area_angstrom2": 64.5, "formula": "Al16As39Ga16Sr20", "electron_barrier_eV": 0.46, "hole_barrier_eV": 1.28, "interface_energy_J_per_m2": -2.18, "rough_electron_barriers_at_the_semiconductors_upper_and_lower_faces_from_the_field_in_its_middle_eV": [0.32, 0.59], "k_mesh": [4, 4, 1], "largest_force_eV_per_angstrom": 0.044, "relaxation_settled": true, "thickest_mixed_layer_angstrom": 4.7, "contact_atoms": 20, "contact_atoms_over_3.6_angstrom_from_the_semiconductors": 1, "structure_from_the_learned_potential": {"lattice_angstrom": [[8.029, 0.0, 0.0], [0.0, 8.029, 0.0], [0.698, -3.791, 39.086]], "species": ["As", "Sr", "Sr", "Sr", "Sr", "As", "As", "As", "As", "Al", "Al", "Al", "Al", "As", "As", "As", "As", "Ga", "Ga", "Ga", "Ga", "As", "As", "As", "As", "Al", "Al", "Al", "Al", "As", "As", "As", "As", "Ga", "Ga", "Ga", "Ga", "As", "As", "As", "As", "Al", "Al", "Al", "Al", "As", "As", "As", "As", "Ga", "Ga", "Ga", "Ga", "As", "As", "As", "As", "Al", "Al", "Al", "Al", "As", "As", "As", "As", "Ga", "Ga", "Ga", "Ga", "As", "As", "As", "As", "Sr", "Sr", "Sr", "Sr", "As", "As", "Sr", "Sr", "Sr", "Sr", "Sr", "Sr", "Sr", "Sr", "Sr", "Sr", "Sr", "Sr"], "cartesian_positions_angstrom": [[8.024, 1.888, -15.82], [4.034, 6.015, -12.68], [4.03, 2.023, -12.578], [8.007, 6.044, -12.631], [8.012, 2.002, -12.717], [2.004, 8.038, -11.508], [6.022, 8.035, -11.452], [1.993, 4.024, -11.504], [6.036, 4.017, -11.46], [2.01, 6.028, -9.94], [6.02, 6.029, -9.907], [1.987, 2.016, -9.939], [6.043, 2.011, -9.907], [0.008, 2.011, -8.505], [0.008, 6.028, -8.523], [4.006, 6.026, -8.523], [4.007, 2.013, -8.539], [0.006, 4.024, -7.084], [8.034, 8.029, -7.082], [4.012, 4.014, -7.095], [4.012, 8.039, -7.097], [6.02, 0.0, -5.676], [6.022, 4.015, -5.677], [2.013, 0.0, -5.671], [2.013, 4.015, -5.671], [6.022, 6.022, -4.256], [6.022, 2.007, -4.256], [2.007, 6.022, -4.256], [2.007, 2.007, -4.256], [0.0, 6.022, -2.844], [0.0, 2.007, -2.844], [4.015, 6.022, -2.844], [4.015, 2.007, -2.844], [0.0, 0.0, -1.422], [0.0, 4.015, -1.422], [4.015, 0.0, -1.422], [4.015, 4.015, -1.422], [6.022, 0.0, -0.0], [6.022, 4.015, -0.0], [2.007, 0.0, -0.0], [2.007, 4.015, -0.0], [6.022, 6.022, 1.411], [6.022, 2.007, 1.411], [2.007, 6.022, 1.411], [2.007, 2.007, 1.411], [0.0, 6.022, 2.822], [0.0, 2.007, 2.822], [4.015, 6.022, 2.822], [4.015, 2.007, 2.822], [0.0, 0.0, 4.245], [0.0, 4.015, 4.245], [4.015, 0.0, 4.245], [4.015, 4.015, 4.245], [6.022, -0.006, 5.677], [6.022, 4.01, 5.678], [2.007, -0.006, 5.686], [2.008, 4.011, 5.687], [2.004, 6.017, 7.088], [6.021, 6.018, 7.071], [2.008, 2.002, 7.084], [6.019, 2.002, 7.068], [4.023, 6.013, 8.506], [8.015, 6.013, 8.507], [4.022, 1.995, 8.508], [8.017, 1.996, 8.5], [4.022, 4.005, 9.912], [4.021, 8.018, 9.917], [8.015, 3.999, 9.909], [8.017, 8.025, 9.913], [6.02, 3.998, 11.519], [6.022, 8.019, 11.526], [2.0, 8.014, 11.447], [2.002, 4.001, 11.439], [8.051, 1.998, 12.563], [3.986, 6.008, 12.566], [3.963, 1.997, 12.585], [8.06, 6.007, 12.544], [8.159, 2.01, 15.596], [7.829, 6.043, 17.29], [2.089, 4.137, 16.312], [2.11, -0.102, 16.287], [5.988, 4.029, 15.854], [5.988, -0.015, 15.83], [7.914, 1.918, 18.885], [9.193, 6.049, 20.03], [3.988, 2.048, 19.622], [5.258, 6.002, 19.216], [6.33, -0.136, 22.794], [7.026, 3.732, 22.683], [2.37, 0.532, 22.973], [3.155, 4.445, 23.054]]}, "structure_relaxed_in_r2scan": {"lattice_angstrom": [[8.029, 0.0, 0.0], [0.0, 8.029, 0.0], [0.728, -3.836, 39.328]], "species": ["As", "Sr", "Sr", "Sr", "Sr", "As", "As", "As", "As", "Al", "Al", "Al", "Al", "As", "As", "As", "As", "Ga", "Ga", "Ga", "Ga", "As", "As", "As", "As", "Al", "Al", "Al", "Al", "As", "As", "As", "As", "Ga", "Ga", "Ga", "Ga", "As", "As", "As", "As", "Al", "Al", "Al", "Al", "As", "As", "As", "As", "Ga", "Ga", "Ga", "Ga", "As", "As", "As", "As", "Al", "Al", "Al", "Al", "As", "As", "As", "As", "Ga", "Ga", "Ga", "Ga", "As", "As", "As", "As", "Sr", "Sr", "Sr", "Sr", "As", "As", "Sr", "Sr", "Sr", "Sr", "Sr", "Sr", "Sr", "Sr", "Sr", "Sr", "Sr", "Sr"], "cartesian_positions_angstrom": [[8.022, 1.907, -15.874], [4.031, 6.014, -12.786], [4.028, 2.019, -12.678], [8.013, 6.037, -12.709], [8.016, 2.004, -12.762], [2.01, 8.038, -11.464], [6.022, 8.031, -11.432], [2.0, 4.021, -11.462], [6.027, 4.014, -11.433], [2.013, 6.028, -9.948], [6.016, 6.025, -9.927], [1.997, 2.014, -9.94], [6.032, 2.008, -9.92], [0.005, 2.009, -8.509], [0.005, 6.025, -8.525], [4.009, 6.024, -8.518], [4.009, 2.01, -8.525], [0.004, 4.021, -7.099], [8.031, 8.027, -7.097], [4.012, 4.015, -7.101], [4.012, 8.033, -7.101], [6.021, -0.0, -5.674], [6.022, 4.015, -5.676], [2.008, -0.0, -5.671], [2.008, 4.015, -5.671], [6.022, 6.022, -4.256], [6.022, 2.007, -4.256], [2.007, 6.022, -4.256], [2.007, 2.007, -4.256], [0.0, 6.022, -2.844], [0.0, 2.007, -2.844], [4.015, 6.022, -2.844], [4.015, 2.007, -2.844], [0.0, 0.0, -1.422], [0.0, 4.015, -1.422], [4.015, 0.0, -1.422], [4.015, 4.015, -1.422], [6.022, 0.0, 0.0], [6.022, 4.015, 0.0], [2.007, 0.0, 0.0], [2.007, 4.015, 0.0], [6.022, 6.022, 1.411], [6.022, 2.007, 1.411], [2.007, 6.022, 1.411], [2.007, 2.007, 1.411], [0.0, 6.022, 2.822], [0.0, 2.007, 2.822], [4.015, 6.022, 2.822], [4.015, 2.007, 2.822], [0.0, 0.0, 4.245], [0.0, 4.015, 4.245], [4.015, 0.0, 4.245], [4.015, 4.015, 4.245], [6.02, 0.002, 5.666], [6.02, 4.01, 5.666], [2.009, 0.002, 5.673], [2.009, 4.011, 5.674], [2.005, 6.021, 7.082], [6.018, 6.021, 7.067], [2.005, 2.006, 7.096], [6.018, 2.005, 7.083], [4.02, 6.021, 8.494], [8.017, 6.021, 8.481], [4.019, 2.004, 8.516], [8.018, 2.004, 8.5], [4.019, 4.024, 9.918], [4.019, 8.016, 9.922], [8.012, 4.024, 9.899], [8.012, 8.015, 9.904], [6.024, 4.023, 11.457], [6.025, 8.017, 11.464], [1.99, 8.012, 11.407], [1.991, 4.027, 11.401], [8.045, 2.008, 12.561], [3.984, 6.018, 12.631], [3.957, 2.009, 12.654], [8.063, 6.016, 12.673], [8.159, 2.026, 15.574], [7.844, 6.058, 17.219], [2.103, 4.126, 16.37], [2.12, -0.068, 16.349], [5.961, 4.013, 15.954], [5.959, 0.034, 15.91], [7.888, 1.946, 18.912], [9.147, 6.044, 20.047], [3.968, 2.049, 19.669], [5.27, 6.023, 19.26], [6.351, -0.206, 22.921], [7.092, 3.709, 22.83], [2.354, 0.514, 23.09], [3.19, 4.483, 23.135]]}}, {"contact_face": "(100)", "contact_strains_percent": [4.1, 4.1], "area_angstrom2": 80.6, "formula": "Al20As44Ga19Sr18", "electron_barrier_eV": 0.65, "hole_barrier_eV": 1.09, "interface_energy_J_per_m2": -1.92, "rough_electron_barriers_at_the_semiconductors_upper_and_lower_faces_from_the_field_in_its_middle_eV": [0.54, 0.76], "k_mesh": [4, 4, 1], "largest_force_eV_per_angstrom": 0.091, "relaxation_settled": true, "thickest_mixed_layer_angstrom": 5.1, "contact_atoms": 18, "contact_atoms_over_3.6_angstrom_from_the_semiconductors": 0, "structure_from_the_learned_potential": {"lattice_angstrom": [[4.015, 8.029, 0.0], [-8.029, 4.015, 0.0], [1.971, 1.536, 32.833]], "species": ["As", "Sr", "Sr", "Sr", "Sr", "Sr", "As", "As", "As", "As", "As", "Al", "Al", "Al", "Al", "Al", "As", "As", "As", "As", "As", "Ga", "Ga", "Ga", "Ga", "Ga", "As", "As", "As", "As", "As", "Al", "Al", "Al", "Al", "Al", "As", "As", "As", "As", "As", "Ga", "Ga", "Ga", "Ga", "Ga", "As", "As", "As", "As", "As", "Al", "Al", "Al", "Al", "Al", "As", "As", "As", "As", "As", "Ga", "Ga", "Ga", "Ga", "Ga", "As", "As", "As", "As", "As", "Al", "Al", "Al", "Al", "Al", "As", "As", "As", "As", "As", "Sr", "Sr", "Ga", "Sr", "Ga", "Sr", "Ga", "Sr", "As", "Sr", "As", "Sr", "Ga", "Sr", "Sr", "As", "Sr", "Sr", "Sr", "Sr"], "cartesian_positions_angstrom": [[-6.097, 6.459, -15.672], [-4.046, 10.016, -12.632], [0.077, 2.073, -12.799], [-4.086, 6.058, -12.785], [-0.037, 6.072, -12.628], [0.054, 9.979, -12.573], [2.049, 8.03, -11.44], [1.992, 4.033, -11.433], [-2.039, 8.029, -11.442], [-2.01, 4.031, -11.511], [-6.02, 4.015, -11.549], [2.008, 6.025, -9.889], [-1.963, 2.031, -9.93], [-2.036, 6.009, -9.929], [-6.024, 6.025, -9.94], [-2.016, 10.054, -9.922], [0.014, 10.049, -8.544], [-0.02, 6.028, -8.525], [-4.029, 6.015, -8.518], [0.018, 2.01, -8.509], [-4.009, 10.048, -8.504], [-0.003, 8.039, -7.105], [-4.014, 4.013, -7.09], [0.006, 4.025, -7.087], [-4.009, 8.027, -7.088], [-4.017, 12.052, -7.074], [-6.018, 4.014, -5.669], [2.013, 4.016, -5.672], [1.998, 8.031, -5.674], [-2.005, 4.013, -5.674], [-2.001, 8.031, -5.675], [-2.007, 10.037, -4.256], [-6.022, 6.022, -4.256], [2.007, 6.022, -4.256], [-2.007, 2.007, -4.256], [-2.007, 6.022, -4.256], [0.0, 10.037, -2.844], [-4.015, 6.022, -2.844], [-4.015, 10.037, -2.844], [0.0, 2.007, -2.844], [0.0, 6.022, -2.844], [-4.015, 4.015, -1.422], [-4.015, 8.029, -1.422], [0.0, 0.0, -1.422], [-0.0, 4.015, -1.422], [-0.0, 8.029, -1.422], [-6.022, 4.015, -0.0], [2.007, 4.015, -0.0], [2.007, 8.029, -0.0], [-2.007, 4.015, -0.0], [-2.007, 8.029, -0.0], [-2.007, 10.037, 1.411], [-6.022, 6.022, 1.411], [2.007, 6.022, 1.411], [-2.007, 2.007, 1.411], [-2.007, 6.022, 1.411], [0.0, 10.037, 2.822], [-4.015, 6.022, 2.822], [-4.015, 10.037, 2.822], [0.0, 2.007, 2.822], [0.0, 6.022, 2.822], [-4.015, 4.015, 4.245], [-4.015, 8.029, 4.245], [0.0, 0.0, 4.245], [-0.0, 4.015, 4.245], [-0.0, 8.029, 4.245], [-6.017, 4.009, 5.666], [2.007, 4.009, 5.693], [2.004, 8.014, 5.656], [-2.004, 3.986, 5.704], [-2.009, 8.059, 5.683], [-1.95, 6.04, 7.049], [1.957, 6.041, 7.081], [-6.04, 5.981, 7.084], [-2.01, 10.081, 7.109], [-2.009, 1.937, 7.094], [-4.049, 9.964, 8.53], [-4.044, 6.0, 8.591], [0.045, 2.012, 8.601], [0.009, 6.053, 8.628], [-0.029, 9.977, 8.632], [-5.951, 8.097, 9.941], [-1.944, 3.983, 9.624], [-7.514, 3.954, 9.856], [-2.051, 8.013, 9.898], [-5.052, 3.898, 9.963], [1.535, 7.979, 10.505], [-3.996, 5.716, 11.333], [-7.446, 5.918, 12.394], [2.078, 5.386, 13.104], [-3.235, 10.585, 12.544], [-1.064, 8.505, 12.92], [-0.83, 5.596, 13.24], [1.494, 8.222, 13.844], [-3.646, 3.156, 13.245], [-4.128, 7.205, 13.985], [-6.153, 4.39, 14.912], [-3.8, 4.951, 16.913], [0.734, 3.058, 16.186], [-1.115, 8.831, 16.097], [3.191, 6.824, 16.047]]}, "structure_relaxed_in_r2scan": {"lattice_angstrom": [[4.015, 8.029, 0.0], [-8.029, 4.015, 0.0], [1.975, 1.478, 32.889]], "species": ["As", "Sr", "Sr", "Sr", "Sr", "Sr", "As", "As", "As", "As", "As", "Al", "Al", "Al", "Al", "Al", "As", "As", "As", "As", "As", "Ga", "Ga", "Ga", "Ga", "Ga", "As", "As", "As", "As", "As", "Al", "Al", "Al", "Al", "Al", "As", "As", "As", "As", "As", "Ga", "Ga", "Ga", "Ga", "Ga", "As", "As", "As", "As", "As", "Al", "Al", "Al", "Al", "Al", "As", "As", "As", "As", "As", "Ga", "Ga", "Ga", "Ga", "Ga", "As", "As", "As", "As", "As", "Al", "Al", "Al", "Al", "Al", "As", "As", "As", "As", "As", "Sr", "Sr", "Ga", "Sr", "Ga", "Sr", "Ga", "Sr", "As", "Sr", "As", "Sr", "Ga", "Sr", "Sr", "As", "Sr", "Sr", "Sr", "Sr"], "cartesian_positions_angstrom": [[-6.136, 6.49, -15.686], [-4.039, 10.023, -12.688], [0.073, 2.07, -12.816], [-4.078, 6.048, -12.853], [-0.032, 6.07, -12.683], [0.046, 9.946, -12.659], [2.042, 8.033, -11.383], [2.001, 4.033, -11.406], [-2.043, 8.012, -11.411], [-2.014, 4.024, -11.449], [-6.016, 4.012, -11.475], [2.009, 6.028, -9.89], [-1.982, 2.032, -9.919], [-2.033, 6.006, -9.921], [-6.019, 6.02, -9.94], [-2.013, 10.036, -9.925], [0.005, 10.045, -8.522], [-0.015, 6.022, -8.507], [-4.027, 6.016, -8.504], [0.014, 2.011, -8.506], [-4.007, 10.042, -8.495], [-0.003, 8.035, -7.104], [-4.02, 4.012, -7.092], [0.006, 4.019, -7.092], [-4.01, 8.027, -7.092], [-4.016, 12.05, -7.088], [-6.024, 4.015, -5.662], [2.012, 4.016, -5.664], [2.002, 8.031, -5.667], [-2.007, 4.013, -5.668], [-2.003, 8.03, -5.665], [-2.007, 10.037, -4.256], [-6.022, 6.022, -4.256], [2.007, 6.022, -4.256], [-2.007, 2.007, -4.256], [-2.007, 6.022, -4.256], [0.0, 10.037, -2.844], [-4.015, 6.022, -2.844], [-4.015, 10.037, -2.844], [0.0, 2.007, -2.844], [0.0, 6.022, -2.844], [-4.015, 4.015, -1.422], [-4.015, 8.029, -1.422], [0.0, 0.0, -1.422], [0.0, 4.015, -1.422], [0.0, 8.029, -1.422], [-6.022, 4.015, 0.0], [2.007, 4.015, 0.0], [2.007, 8.029, 0.0], [-2.007, 4.015, 0.0], [-2.007, 8.029, 0.0], [-2.007, 10.037, 1.411], [-6.022, 6.022, 1.411], [2.007, 6.022, 1.411], [-2.007, 2.007, 1.411], [-2.007, 6.022, 1.411], [0.0, 10.037, 2.822], [-4.015, 6.022, 2.822], [-4.015, 10.037, 2.822], [0.0, 2.007, 2.822], [0.0, 6.022, 2.822], [-4.015, 4.015, 4.245], [-4.015, 8.029, 4.245], [0.0, 0.0, 4.245], [0.0, 4.015, 4.245], [0.0, 8.029, 4.245], [-6.019, 4.007, 5.651], [2.007, 4.006, 5.669], [2.004, 8.012, 5.645], [-2.007, 3.989, 5.683], [-2.009, 8.052, 5.672], [-1.963, 6.028, 7.046], [1.956, 6.034, 7.071], [-6.038, 5.983, 7.073], [-2.02, 10.075, 7.107], [-2.005, 1.943, 7.076], [-4.059, 9.974, 8.513], [-4.045, 6.019, 8.564], [0.036, 2.023, 8.524], [-0.003, 6.058, 8.573], [-0.014, 9.983, 8.592], [-5.991, 8.097, 9.954], [-1.915, 3.978, 9.701], [-7.509, 3.995, 9.83], [-2.052, 8.012, 9.907], [-5.043, 3.922, 9.882], [1.55, 7.953, 10.521], [-4.085, 5.738, 11.31], [-7.611, 5.947, 12.51], [2.134, 5.538, 13.051], [-3.137, 10.638, 12.513], [-1.035, 8.516, 12.89], [-0.787, 5.615, 13.354], [1.542, 8.212, 13.738], [-3.601, 3.147, 13.21], [-4.187, 7.246, 14.022], [-6.107, 4.471, 14.841], [-3.765, 4.906, 16.874], [0.666, 3.022, 16.335], [-1.033, 8.741, 16.161], [3.199, 6.864, 16.089]]}}, {"contact_face": "(110)", "contact_strains_percent": [-1.3, -6.9], "area_angstrom2": 96.7, "formula": "Al24As58Ga24Sr26", "electron_barrier_eV": 0.59, "hole_barrier_eV": 1.15, "interface_energy_J_per_m2": -1.98, "k_mesh": [4, 2, 1], "largest_force_eV_per_angstrom": 0.1, "relaxation_settled": true, "thickest_mixed_layer_angstrom": 5.2, "contact_atoms": 26, "contact_atoms_over_3.6_angstrom_from_the_semiconductors": 0, "structure_from_the_learned_potential": {"lattice_angstrom": [[8.029, 0.0, 0.0], [0.0, 12.044, 0.0], [0.071, -4.36, 36.289]], "species": ["Sr", "Sr", "As", "As", "Sr", "Sr", "Sr", "Sr", "Sr", "Sr", "As", "As", "As", "As", "As", "As", "Al", "Al", "Al", "Al", "Al", "Al", "As", "As", "As", "As", "As", "As", "Ga", "Ga", "Ga", "Ga", "Ga", "Ga", "As", "As", "As", "As", "As", "As", "Al", "Al", "Al", "Al", "Al", "Al", "As", "As", "As", "As", "As", "As", "Ga", "Ga", "Ga", "Ga", "Ga", "Ga", "As", "As", "As", "As", "As", "As", "Al", "Al", "Al", "Al", "Al", "Al", "As", "As", "As", "As", "As", "As", "Ga", "Ga", "Ga", "Ga", "Ga", "Ga", "As", "As", "As", "As", "As", "As", "Al", "Al", "Al", "Al", "Al", "Al", "As", "As", "As", "As", "As", "As", "Ga", "Ga", "Ga", "Ga", "Ga", "Ga", "As", "As", "As", "As", "As", "As", "Sr", "Sr", "Sr", "Sr", "Sr", "Sr", "As", "As", "Sr", "Sr", "Sr", "Sr", "Sr", "Sr", "Sr", "Sr", "Sr", "Sr", "Sr", "Sr"], "cartesian_positions_angstrom": [[6.052, 0.456, -15.197], [1.96, 12.033, -15.052], [6.098, 3.676, -15.002], [1.799, 8.898, -15.33], [-0.018, 5.966, -12.808], [4.076, 5.969, -12.808], [3.953, 9.843, -12.72], [0.044, 9.84, -12.73], [7.981, 2.26, -12.607], [4.071, 2.212, -12.594], [6.031, 12.045, -11.691], [2.006, 0.007, -11.666], [6.037, 7.98, -11.48], [2.032, 4.082, -11.442], [2.001, 7.949, -11.389], [6.018, 4.087, -11.23], [6.033, 10.075, -10.016], [2.01, 1.971, -9.989], [6.024, 1.967, -9.923], [2.009, 10.038, -9.987], [6.024, 6.074, -9.819], [2.012, 6.042, -9.863], [8.035, 10.051, -8.565], [4.031, 10.047, -8.567], [4.008, 1.966, -8.551], [0.013, 1.967, -8.551], [0.02, 6.049, -8.47], [4.005, 6.057, -8.468], [4.019, 12.032, -7.107], [-0.002, 12.032, -7.104], [4.017, 8.052, -7.082], [-0.0, 8.048, -7.087], [4.005, 4.015, -7.112], [8.038, 4.016, -7.11], [6.023, -0.005, -5.685], [6.024, 3.998, -5.696], [6.026, 8.053, -5.678], [2.012, -0.014, -5.694], [2.006, 4.006, -5.686], [2.01, 8.055, -5.679], [6.022, 10.037, -4.256], [6.022, 2.007, -4.256], [6.022, 6.022, -4.256], [2.007, 10.037, -4.256], [2.007, 2.007, -4.256], [2.007, 6.022, -4.256], [0.0, 10.037, -2.844], [0.0, 2.007, -2.844], [0.0, 6.022, -2.844], [4.015, 10.037, -2.844], [4.015, 2.007, -2.844], [4.015, 6.022, -2.844], [0.0, 0.0, -1.422], [8.029, 4.015, -1.422], [8.029, 8.029, -1.422], [4.015, 12.044, -1.422], [4.015, 4.015, -1.422], [4.015, 8.029, -1.422], [6.022, 0.0, -0.0], [6.022, 4.015, -0.0], [6.022, 8.029, -0.0], [2.007, 0.0, -0.0], [2.007, 4.015, -0.0], [2.007, 8.029, -0.0], [6.022, 10.037, 1.411], [6.022, 2.007, 1.411], [6.022, 6.022, 1.411], [2.007, 10.037, 1.411], [2.007, 2.007, 1.411], [2.007, 6.022, 1.411], [0.0, 10.037, 2.822], [0.0, 2.007, 2.822], [0.0, 6.022, 2.822], [4.015, 10.037, 2.822], [4.015, 2.007, 2.822], [4.015, 6.022, 2.822], [0.0, 0.0, 4.245], [8.029, 4.015, 4.245], [8.029, 8.029, 4.245], [4.015, 12.044, 4.245], [4.015, 4.015, 4.245], [4.015, 8.029, 4.245], [6.018, 0.013, 5.695], [6.025, 4.01, 5.681], [6.024, 8.009, 5.701], [2.02, 0.014, 5.687], [2.015, 4.008, 5.675], [2.015, 8.001, 5.696], [1.977, 5.989, 7.092], [6.006, 10.048, 7.07], [1.991, 10.047, 7.055], [6.009, 5.991, 7.098], [6.009, 2.023, 7.116], [1.986, 2.021, 7.104], [3.981, 5.983, 8.514], [3.978, 10.053, 8.461], [8.008, 10.058, 8.471], [7.992, 5.974, 8.535], [3.977, 1.993, 8.55], [8.005, 1.995, 8.546], [3.994, 8.038, 9.848], [8.017, 8.042, 9.843], [3.995, 4.011, 9.987], [8.012, 3.979, 9.992], [3.992, -0.028, 9.94], [8.008, 12.039, 9.948], [2.004, 8.031, 11.388], [5.998, 8.044, 11.371], [1.963, 4.012, 11.618], [6.027, 4.0, 11.57], [6.032, 12.015, 11.516], [1.953, 12.016, 11.538], [4.025, 6.108, 12.539], [7.989, 6.112, 12.479], [4.004, 9.995, 12.54], [8.006, 9.953, 12.545], [7.978, 1.949, 12.77], [3.996, 1.966, 12.462], [0.032, 6.126, 15.49], [0.116, 1.976, 16.623], [2.135, 3.998, 15.418], [2.145, 12.01, 15.744], [5.917, 3.979, 15.68], [5.985, 12.052, 15.815], [-1.674, 2.01, 19.468], [-1.923, 8.183, 16.108], [2.338, 2.217, 19.008], [2.197, 8.065, 16.195], [4.095, 10.505, 19.135], [4.098, 5.565, 19.026], [0.098, 10.591, 19.023], [0.096, 5.637, 18.622]]}, "structure_relaxed_in_r2scan": {"lattice_angstrom": [[8.029, 0.0, 0.0], [0.0, 12.044, 0.0], [0.088, -4.442, 36.677]], "species": ["Sr", "Sr", "As", "As", "Sr", "Sr", "Sr", "Sr", "Sr", "Sr", "As", "As", "As", "As", "As", "As", "Al", "Al", "Al", "Al", "Al", "Al", "As", "As", "As", "As", "As", "As", "Ga", "Ga", "Ga", "Ga", "Ga", "Ga", "As", "As", "As", "As", "As", "As", "Al", "Al", "Al", "Al", "Al", "Al", "As", "As", "As", "As", "As", "As", "Ga", "Ga", "Ga", "Ga", "Ga", "Ga", "As", "As", "As", "As", "As", "As", "Al", "Al", "Al", "Al", "Al", "Al", "As", "As", "As", "As", "As", "As", "Ga", "Ga", "Ga", "Ga", "Ga", "Ga", "As", "As", "As", "As", "As", "As", "Al", "Al", "Al", "Al", "Al", "Al", "As", "As", "As", "As", "As", "As", "Ga", "Ga", "Ga", "Ga", "Ga", "Ga", "As", "As", "As", "As", "As", "As", "Sr", "Sr", "Sr", "Sr", "Sr", "Sr", "As", "As", "Sr", "Sr", "Sr", "Sr", "Sr", "Sr", "Sr", "Sr", "Sr", "Sr", "Sr", "Sr"], "cartesian_positions_angstrom": [[6.098, 0.425, -15.189], [1.952, 12.177, -15.116], [6.104, 3.687, -14.932], [1.764, 9.176, -15.299], [-0.017, 5.923, -12.744], [4.07, 5.9, -12.767], [3.956, 9.8, -12.898], [0.007, 9.831, -12.777], [7.983, 2.263, -12.614], [4.075, 2.235, -12.66], [6.01, 12.045, -11.62], [2.015, -0.002, -11.632], [6.004, 7.965, -11.435], [2.022, 4.053, -11.337], [2.015, 7.943, -11.407], [6.02, 4.065, -11.194], [6.007, 10.054, -10.023], [2.016, 1.94, -9.965], [6.02, 1.957, -9.899], [2.021, 10.027, -10.009], [6.018, 6.063, -9.813], [2.018, 6.046, -9.854], [8.026, 10.048, -8.587], [4.017, 10.05, -8.564], [4.001, 1.966, -8.518], [0.019, 1.966, -8.528], [0.013, 6.039, -8.455], [4.007, 6.04, -8.44], [4.012, 12.02, -7.094], [0.006, 12.015, -7.108], [4.011, 8.062, -7.085], [0.006, 8.064, -7.099], [4.015, 3.998, -7.094], [8.032, 3.998, -7.103], [6.026, -0.006, -5.677], [6.025, 4.003, -5.674], [6.026, 8.044, -5.672], [2.006, -0.009, -5.671], [2.007, 4.005, -5.671], [2.005, 8.048, -5.664], [6.022, 10.037, -4.256], [6.022, 2.007, -4.256], [6.022, 6.022, -4.256], [2.007, 10.037, -4.256], [2.007, 2.007, -4.256], [2.007, 6.022, -4.256], [0.0, 10.037, -2.844], [0.0, 2.007, -2.844], [0.0, 6.022, -2.844], [4.015, 10.037, -2.844], [4.015, 2.007, -2.844], [4.015, 6.022, -2.844], [0.0, 0.0, -1.422], [8.029, 4.015, -1.422], [8.029, 8.029, -1.422], [4.015, 12.044, -1.422], [4.015, 4.015, -1.422], [4.015, 8.029, -1.422], [6.022, 0.0, 0.0], [6.022, 4.015, 0.0], [6.022, 8.029, 0.0], [2.007, 0.0, 0.0], [2.007, 4.015, 0.0], [2.007, 8.029, 0.0], [6.022, 10.037, 1.411], [6.022, 2.007, 1.411], [6.022, 6.022, 1.411], [2.007, 10.037, 1.411], [2.007, 2.007, 1.411], [2.007, 6.022, 1.411], [0.0, 10.037, 2.822], [0.0, 2.007, 2.822], [0.0, 6.022, 2.822], [4.015, 10.037, 2.822], [4.015, 2.007, 2.822], [4.015, 6.022, 2.822], [0.0, 0.0, 4.245], [8.029, 4.015, 4.245], [8.029, 8.029, 4.245], [4.015, 12.044, 4.245], [4.015, 4.015, 4.245], [4.015, 8.029, 4.245], [6.022, 0.009, 5.662], [6.022, 4.02, 5.663], [6.022, 8.02, 5.653], [2.008, 0.009, 5.659], [2.008, 4.02, 5.661], [2.008, 8.022, 5.651], [2.01, 6.025, 7.073], [6.02, 10.031, 7.046], [2.01, 10.031, 7.043], [6.02, 6.024, 7.079], [6.021, 2.018, 7.078], [2.009, 2.016, 7.072], [4.012, 6.037, 8.489], [4.013, 10.019, 8.442], [8.031, 10.019, 8.438], [8.033, 6.04, 8.48], [4.012, 2.021, 8.482], [8.033, 2.019, 8.481], [4.013, 8.051, 9.904], [8.036, 8.052, 9.896], [4.013, 4.035, 9.901], [8.033, 4.04, 9.89], [4.012, -0.028, 9.843], [8.036, 12.011, 9.841], [2.009, 8.054, 11.42], [6.025, 8.064, 11.407], [2.013, 4.037, 11.435], [6.019, 4.035, 11.399], [6.021, 12.007, 11.332], [2.017, 12.015, 11.34], [4.038, 6.058, 12.652], [8.012, 6.046, 12.582], [4.022, 10.059, 12.669], [8.037, 10.076, 12.66], [8.017, 1.966, 12.468], [4.032, 1.977, 12.542], [-0.099, 6.006, 15.65], [0.093, 2.092, 17.69], [1.97, 3.858, 15.798], [2.108, 12.223, 16.107], [5.928, 3.794, 16.104], [6.178, 12.193, 16.071], [-1.791, 1.992, 20.099], [-2.067, 8.139, 16.364], [2.321, 2.164, 19.778], [1.968, 8.109, 16.284], [4.162, 10.483, 19.51], [4.009, 5.628, 19.308], [0.143, 10.702, 19.424], [0.06, 5.4, 18.891]]}}], "notes_on_the_results": {"notes": ["in cells 1, 2, 3 and 4 the two interfaces together are rich in the semiconductor's anions, as the search could choose among a face's endings and add atoms; a real contact with fewer to draw on could have another barrier", "in cells 3 and 4 none of the contact's atoms is clear of the semiconductor's, so the Fermi level is the reacted layer's, which needn't be a metal", "in cell 4 part of the thin contact has sheared or left its crystal's sites, and the interface energy includes what that gained", "in all of its cells the two crystals have mixed, so the interface isn't abrupt: the barrier there is that of the mixed layer found, and not of the contact's own crystal and face, and the interface energy includes the heat of that reaction, as far as this thin cell and short search let it go", "the search could add or remove atoms at the chemical potentials given, as if from a reservoir, and the interface energy includes what that gained; had the two crystals been their only source, with pure elements left over or the alloy's proportions shifted, the same cells would give −1.76 J/m², or less if those elements reacted in turn", "in cells 2 and 3 the thin contact has sheared, changed its structure or lost its order, as most atoms in its middle have left its crystal's sites, and the interface energy includes what that gained", "along (001) this ordered alloy is a stack of pure planes, and the search tried only three of each face's four endings, so which parent compound's layer meets the contact, and a surplus of up to a plane, may come from that limit or from only a slight preference"]}, "run_times": ["structure search with the learned potential PET-MAD, 5 runs (91 to 132 atoms): 334 to 437 s each on 16 vCPUs (Intel Xeon).", "r²SCAN relaxation of a contact's cell in our DFT code, 4 runs (91 to 132 atoms): 103 to 1,914 s each on 16 vCPUs (AMD EPYC, Intel Xeon).", "r²SCAN single point of a contact's cell in our DFT code, 2 runs (113 to 132 atoms): 138 to 225 s each on 32 vCPUs (Intel Xeon).", "r²SCAN single point of the bulk semiconductor in our DFT code (4 atoms): 3 s on 16 vCPUs (AMD EPYC).", "r²SCAN single points of the bulk references in our DFT code, 4 runs (1 to 4 atoms): 3 to 17 s each on 8 vCPUs (AMD EPYC, Intel Xeon).", "r²SCAN single points of the bulk references in our DFT code (1 atoms): 5 s on 16 vCPUs (AMD EPYC).", "r²SCAN single point of a contact's cell in our DFT code, 2 runs (91 to 101 atoms): 78 to 90 s each on 16 vCPUs (AMD EPYC)."]}